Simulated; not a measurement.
{"formula": "YFeSn3", "space_group": "Cmmm", "property": "altermagnetism and spin splitting", "method": {"name": "r²SCAN", "program": "dft", "known_error": "Its classing of a given order agreed with a second analysis for all 137 antiferromagnets in our tests, so it is as sure as the calculated order and structure."}, "notes": ["The values leave out spin–orbit coupling.", "The remaining notes are on the crystal's structure and ground state.", "r²SCAN puts the magnetic metals Cr, Fe and Co too low in energy beside many of their compounds, so one that has been made can seem unstable, most of all where that element is among its competing phases. r²SCAN puts grey tin, the reference for Sn, about 0.1 eV per atom too far below white tin, the metal (against the real difference in Mehl et al., arXiv:2010.07168). So a metal's formation energy can be about 0.1 eV too high for each Sn atom, as our fit to measured intermetallics also finds, with a wide scatter. That changes its energy above the hull only where elemental Sn is a competing phase.", "r²SCAN can give a metal moments that are too large, or that the real one lacks, and can choose the wrong order."], "caution": "The crystal's structure or ground state is in some doubt; see the notes after the results.", "structure": {"cell": {"a": 4.497, "b": 24.075, "c": 4.453}, "sites": [["Y", "4i", 0, 0.1681, 0], ["Fe", "4j", 0, 0.3889, 0.5], ["Sn", "4i", 0, 0.4395, 0], ["Sn", "4j", 0, 0.061, 0.5], ["Sn", "4j", 0, 0.2863, 0.5]], "relaxed_in": "r²SCAN", "starting_structure": "a guess, made by putting other elements into a known structure and scaling its cell"}, "values": {"is_altermagnet": false, "largest_spin_moment_within_a_sphere_μB": 2.26}, "ground_state": {"method": "r²SCAN", "program": "dft", "energy_above_hull_meV_per_atom": 169, "magnetic_order": "antiferromagnetic"}, "notes_on_the_results": {"notes": ["In the calculated order, spins are parallel out to 4.45 Å, and opposed in all of the Fe–Fe pairs at 4.50 Å and in none at 5.35 Å. The real crystal's pattern can be another.", "It isn't an altermagnet, since a translation takes one spin's atoms to the other's, which makes the two spins' bands the same at every k-point. None of the orders that were searched is one.", "The remaining notes are on the crystal's structure and ground state.", "In its magnetic order, a distortion shifts atoms by up to 0.02 Å, which is averaged out in the structure that is given."]}}